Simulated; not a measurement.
{"formula": "K3Ge(OH)S3·H2O", "space_group": "P-1", "property": "electronic permittivity and Born charges", "method": {"name": "HSE06 perturbation theory, with the ions held, on the structure from r²SCAN", "program": "dft", "known_error": "In our tests of HSE06 on 19 crystals without moments, the electronic permittivity was typically 2% from the measured one, and at worst 35% too low, but no tested crystal was molecular or hydrogen-bonded."}, "notes": ["The indices and the reflectance, at normal incidence, hold well below the gap and above the vibrations, and the polarisability is by Clausius and Mossotti's relation. A single permittivity is a mean over directions, and the single index and the reflectance follow from the mean electronic permittivity. The principal indices are listed lowest first, and the birefringence is their spread.", "Tensors have x along a and y in the plane of a and b, and a Born tensor is that of the atom at its site's listed position, with a row for each direction of the field. An element's sites are numbered in the structure's order.", "The structure's stability wasn't tested in HSE06.", "The remaining notes are on the crystal's structure and ground state.", "The gap in r²SCAN is typically 20 to 30% too narrow, by our tests."], "caution": "Some of these results are doubtful; see the notes after them.", "values": {"electronic_permittivity": 3.01, "refractive_index": 1.73, "principal_refractive_indices": [1.666, 1.757, 1.778], "birefringence": 0.112, "reflectance_below_the_gap": 0.072, "electronic_polarisability_Å3_per_formula_unit": 22.2, "electronic_permittivity_tensor": [[2.82, 0.12, -0.01], [0.12, 3.1, -0.03], [-0.01, -0.03, 3.1]], "born_charges_e": [{"site": "K1", "mean": 1.27, "tensor": [[1.19, -0.06, 0.04], [-0.05, 1.32, 0], [0.02, 0.03, 1.31]]}, {"site": "K2", "mean": 1.17, "tensor": [[1.3, 0.08, -0.02], [0.07, 1.15, 0.07], [-0.04, -0.04, 1.05]]}, {"site": "K3", "mean": 1.17, "tensor": [[1.25, -0.05, 0.02], [-0.02, 1.01, -0.13], [0.04, -0.1, 1.25]]}, {"site": "Ge", "mean": 2.52, "tensor": [[2.07, 0.4, 0.06], [0.44, 2.55, -0.02], [-0.12, -0.03, 2.93]]}, {"site": "O1", "mean": -1.67, "tensor": [[-1.88, 0.5, 0.21], [0.41, -1.5, -0.33], [0.18, -0.4, -1.62]]}, {"site": "O2", "mean": -1.37, "tensor": [[-1.32, -0.23, 0.18], [-0.23, -1.87, 0.34], [0.09, 0.18, -0.92]]}, {"site": "H1", "mean": 0.57, "tensor": [[0.24, -0.14, -0.21], [0.01, 0.58, 0.46], [-0.02, 0.52, 0.89]]}, {"site": "H2", "mean": 0.62, "tensor": [[0.85, 0.53, -0.32], [0.63, 0.7, -0.32], [-0.19, -0.17, 0.33]]}, {"site": "H3", "mean": 0.61, "tensor": [[0.29, -0.24, 0.05], [-0.43, 1.26, -0.18], [0.05, -0.12, 0.3]]}, {"site": "S1", "mean": -1.64, "tensor": [[-1.54, -0.52, 0.06], [-0.49, -2.03, 0.07], [0.09, 0.09, -1.34]]}, {"site": "S2", "mean": -1.63, "tensor": [[-1.16, 0, 0.02], [-0.03, -1.66, 0.28], [-0.01, 0.32, -2.08]]}, {"site": "S3", "mean": -1.63, "tensor": [[-1.3, -0.28, -0.09], [-0.32, -1.5, -0.24], [-0.1, -0.27, -2.08]]}]}, "structure": {"cell": {"a": 6.683, "b": 7.471, "c": 10.013, "alpha": 87.54, "beta": 82.14, "gamma": 69.63}, "sites": [["K", "2i", 0.1111, 0.3785, 0.2272], ["K", "2i", 0.2524, 0.7367, 0.4432], ["K", "2i", 0.2597, 0.8573, 0.0594], ["Ge", "2i", 0.3062, 0.1111, 0.7253], ["O", "2i", 0.3997, 0.0032, 0.2915], ["O", "2i", 0.4577, 0.5071, 0.2101], ["H", "2i", 0.3556, 0.0796, 0.3751], ["H", "2i", 0.4365, 0.4328, 0.8279], ["H", "2i", 0.4462, 0.6199, 0.7652], ["S", "2i", 0.1645, 0.8863, 0.7432], ["S", "2i", 0.2293, 0.2967, 0.5506], ["S", "2i", 0.2292, 0.271, 0.9148]], "relaxed_in": "r²SCAN", "starting_structure": "a calculated one from the Materials Project"}, "ground_state": {"method": "r²SCAN", "program": "dft", "energy_above_hull_meV_per_atom": 0, "magnetic_order": "none"}, "notes_on_the_results": {"notes": ["Those differ slightly, which adds to the error of any difference between the runs, and can by itself fail a check.", "The field's k-mesh was a little too coarse. So HSE06's response is corrected by two thirds of the change that r²SCAN shows from that mesh to a converged one, since HSE06's electronic permittivity changed by about that share in our tests. Uncorrected, the mean electronic permittivity is 2.99."]}, "run_times": {"this_property": ["HSE06 single point (24 atoms, 8 k-points): 16 s on 16 vCPUs (AMD EPYC).", "HSE06 DFPT permittivity and Born charges with their ground state (24 atoms, 8 k-points): 16 min on 16 vCPUs (AMD EPYC).", "r²SCAN DFPT permittivity and Born charges with their ground state (24 atoms, 8 k-points): 72 s on 16 vCPUs (AMD EPYC).", "r²SCAN DFPT permittivity and Born charges with their ground state (24 atoms, 24 k-points, further k-points of its own for the field's response): 20 s on 16 vCPUs (AMD EPYC).", "Together these used 4.8 vCPU-hours."]}}